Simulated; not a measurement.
{"material": "amorphous Al₀.₇B₀.₃O₀.₉₁N₀.₃₉ on GaN", "family": "amorphous insulators on GaN and silicon carbide", "design": {"channel": "GaN", "host": "Al", "guest": "B", "share": 0.3, "nitrogen": 0.3}, "what": "one periodic stack of amorphous Al₀.₇B₀.₃O₀.₉₁N₀.₃₉ and GaN(0001), with two interfaces", "formula": "Al42Ga120B18H18N146O60", "method": "Quenched from the melt with the learned potential PET-MAD, and partly relaxed in r²SCAN with the channel's inner planes held. The barriers use this stack's line-up, HSE06 edges for the channel, and dielectric-dependent PBE0 edges for the vibrating glass. The channel is two mirrored halves, whose backs are capped with hydrogen and face each other across a gap.", "check_against_measurements": {"summary": "Barriers for holes were compared with 18 photoemission values from three groups, mostly of simple oxides on GaN. A change of insulator within one group's values was 0.63 eV off, against 1.03 eV for predicting no change, but among the metal oxides alone it was hardly better than predicting no change. Barriers for electrons failed the same check (1.6 eV off, no better than no change), and oxynitrides, the interface's own dipole and the other properties are unchecked.", "properties": {"barrier for holes": {"bar": "missed, with an error in a change of 0.63 eV, where 0.5 was allowed and predicting no change gives 1.03", "least_change_taken_as_resolved": "0.65 eV"}}, "failed": {"barrier for electrons": "an error in a change of 1.63 eV, against a bar of 0.50 and 1.60 for predicting no change"}}, "known_limit": "Against 12 measured cases on GaN and SiC, ten of this method's conduction edges were within about 0.8 eV, as often high as low. MgO's was about 3 eV too low, and that of an oxide of Al and Ti 1.5 eV too high. So a change in the barrier for electrons between insulators was no better than predicting none.", "caveats": ["By our own rule, a cell is partly crystallised if its cations' strongest Bragg peak is over half a perfect crystal's. Glassy ones have 0.15 to 0.4 of it, and some lie between.", "The hybrid's gaps of these glasses can miss those of real films by about 2 eV either way. Silica's is 9.9 eV against a measured 8.9 (Afanas'ev and Stesmans, 2000), and MgO's barriers on GaN are 2.3 eV for holes and 0.1 for electrons, against a measured 1.2 and 2.8 (Supardan and colleagues, 2019)."], "against_photoemission": "This very pair wasn't compared. In the check's Al₂O₃ on GaN, the insulator's conduction edge over the channel's valence edge is 0.13 eV above the median of 3 series of measurements (whose values span 0.8 eV), and the barrier for holes is within 0.1 eV of the median of 2 series of measurements (whose values span 0.8 eV). Nitrogen moves the valence edge, and this design may miss by another amount.", "quench_ps": 13.8, "partly_crystallised": false, "strongest_bragg_peak_of_the_cations": 0.149, "barriers_ev": {"electrons": 3.062, "holes": 0.213}, "r2scan_gap_at_one_k_point_ev": 0.591, "largest_force_left_ev_angstrom": 0.335, "structure_from_learned_potential": {"lattice_angstrom": [[9.567, 5.524, 0.0], [-9.567, 5.524, 0.0], [0.0, 0.0, 46.081]], "sites_fractional": [["Ga", 0.9891, 0.4979, 0.6077], ["Ga", 0.1633, 0.8333, 0.6058], ["Ga", 0.9897, 0.9924, 0.6054], ["Ga", 0.1577, 0.331, 0.6057], ["Ga", 0.3255, 0.663, 0.6073], ["Ga", 0.3334, 0.168, 0.6111], ["Ga", 0.4892, 0.498, 0.6075], ["Ga", 0.6578, 0.8302, 0.6079], ["Ga", 0.5005, 0.0009, 0.6121], ["Ga", 0.6602, 0.3321, 0.6092], ["Ga", 0.8219, 0.662, 0.6069], ["Ga", 0.8382, 0.1661, 0.6104], ["N", 0.1591, 0.6635, 0.5943], ["N", 0.3347, 0.0027, 0.5966], ["N", 0.1637, 0.1602, 0.5957], ["N", 0.3269, 0.4985, 0.5931], ["N", 0.4924, 0.8337, 0.5951], ["N", 0.4942, 0.333, 0.5955], ["N", 0.6569, 0.6639, 0.594], ["N", 0.8242, 0.9949, 0.5933], ["N", 0.6665, 0.1661, 0.5976], ["N", 0.8233, 0.4957, 0.5943], ["N", 0.9933, 0.8254, 0.5933], ["N", 0.9915, 0.3347, 0.5934], ["Ga", 0.1657, 0.6656, 0.552], ["Ga", 0.3351, 0.0014, 0.5531], ["Ga", 0.1673, 0.1657, 0.5526], ["Ga", 0.333, 0.5003, 0.5515], ["Ga", 0.4994, 0.8341, 0.5526], ["Ga", 0.4994, 0.3333, 0.5526], ["Ga", 0.6654, 0.6668, 0.5519], ["Ga", 0.8316, 0.9997, 0.5518], ["Ga", 0.6671, 0.1661, 0.5538], ["Ga", 0.8321, 0.4991, 0.5521], ["Ga", 0.999, 0.8319, 0.5514], ["Ga", 0.9981, 0.3332, 0.5518], ["N", 0.0, 0.5, 0.5386], ["N", 0.1667, 0.8333, 0.5386], ["N", 0.0, 0.0, 0.5386], ["N", 0.1667, 0.3333, 0.5386], ["N", 0.3333, 0.6667, 0.5386], ["N", 0.3333, 0.1667, 0.5386], ["N", 0.5, 0.5, 0.5386], ["N", 0.6667, 0.8333, 0.5386], ["N", 0.5, 0.0, 0.5386], ["N", 0.6667, 0.3333, 0.5386], ["N", 0.8333, 0.6667, 0.5386], ["N", 0.8333, 0.1667, 0.5386], ["Ga", 0.0, 0.5, 0.4961], ["Ga", 0.1667, 0.8333, 0.4961], ["Ga", 0.0, 0.0, 0.4961], ["Ga", 0.1667, 0.3333, 0.4961], ["Ga", 0.3333, 0.6667, 0.4961], ["Ga", 0.3333, 0.1667, 0.4961], ["Ga", 0.5, 0.5, 0.4961], ["Ga", 0.6667, 0.8333, 0.4961], ["Ga", 0.5, 0.0, 0.4961], ["Ga", 0.6667, 0.3333, 0.4961], ["Ga", 0.8333, 0.6667, 0.4961], ["Ga", 0.8333, 0.1667, 0.4961], ["N", 0.1667, 0.6667, 0.4823], ["N", 0.3333, 1.0, 0.4823], ["N", 0.1667, 0.1667, 0.4823], ["N", 0.3333, 0.5, 0.4823], ["N", 0.5, 0.8333, 0.4823], ["N", 0.5, 0.3333, 0.4823], ["N", 0.6667, 0.6667, 0.4823], ["N", 0.8333, 1.0, 0.4823], ["N", 0.6667, 0.1667, 0.4823], ["N", 0.8333, 0.5, 0.4823], ["N", 0.0, 0.8333, 0.4823], ["N", 1.0, 0.3333, 0.4823], ["Ga", 0.1667, 0.6667, 0.4398], ["Ga", 0.3333, 1.0, 0.4398], ["Ga", 0.1667, 0.1667, 0.4398], ["Ga", 0.3333, 0.5, 0.4398], ["Ga", 0.5, 0.8333, 0.4398], ["Ga", 0.5, 0.3333, 0.4398], ["Ga", 0.6667, 0.6667, 0.4398], ["Ga", 0.8333, 1.0, 0.4398], ["Ga", 0.6667, 0.1667, 0.4398], ["Ga", 0.8333, 0.5, 0.4398], ["Ga", 0.0, 0.8333, 0.4398], ["Ga", 1.0, 0.3333, 0.4398], ["N", 0.0, 0.5, 0.4259], ["N", 0.1667, 0.8333, 0.4259], ["N", 0.0, 0.0, 0.4259], ["N", 0.1667, 0.3333, 0.4259], ["N", 0.3333, 0.6667, 0.4259], ["N", 0.3333, 0.1667, 0.4259], ["N", 0.5, 0.5, 0.4259], ["N", 0.6667, 0.8333, 0.4259], ["N", 0.5, 0.0, 0.4259], ["N", 0.6667, 0.3333, 0.4259], ["N", 0.8333, 0.6667, 0.4259], ["N", 0.8333, 0.1667, 0.4259], ["Ga", 0.0, 0.5, 0.3834], ["Ga", 0.1667, 0.8333, 0.3834], ["Ga", 0.0, 0.0, 0.3834], ["Ga", 0.1667, 0.3333, 0.3834], ["Ga", 0.3333, 0.6667, 0.3834], ["Ga", 0.3333, 0.1667, 0.3834], ["Ga", 0.5, 0.5, 0.3834], ["Ga", 0.6667, 0.8333, 0.3834], ["Ga", 0.5, 0.0, 0.3834], ["Ga", 0.6667, 0.3333, 0.3834], ["Ga", 0.8333, 0.6667, 0.3834], ["Ga", 0.8333, 0.1667, 0.3834], ["N", 0.1667, 0.6667, 0.3695], ["N", 0.3333, 1.0, 0.3695], ["N", 0.1667, 0.1667, 0.3695], ["N", 0.3333, 0.5, 0.3695], ["N", 0.5, 0.8333, 0.3695], ["N", 0.5, 0.3333, 0.3695], ["N", 0.6667, 0.6667, 0.3695], ["N", 0.8333, 1.0, 0.3695], ["N", 0.6667, 0.1667, 0.3695], ["N", 0.8333, 0.5, 0.3695], ["N", 0.0, 0.8333, 0.3695], ["N", 1.0, 0.3333, 0.3695], ["H", 0.3333, 1.0, 0.3474], ["H", 0.1667, 0.1667, 0.3474], ["H", 0.3333, 0.5, 0.3474], ["H", 0.5, 0.8333, 0.3474], ["H", 0.6667, 0.6667, 0.3474], ["H", 0.6667, 0.1667, 0.3474], ["H", 0.8333, 0.5, 0.3474], ["H", 0.0, 0.8333, 0.3474], ["H", 1.0, 0.3333, 0.3474], ["Ga", 0.0044, 0.5021, 0.0029], ["Ga", 0.1735, 0.8382, 0.0028], ["Ga", 0.0064, 0.0017, 0.9988], ["Ga", 0.1755, 0.3364, 0.9993], ["Ga", 0.3367, 0.6703, 0.0023], ["Ga", 0.3376, 0.1699, 0.9996], ["Ga", 0.5078, 0.5028, 0.0005], ["Ga", 0.6641, 0.8292, 0.0012], ["Ga", 0.5105, 0.0055, 0.9998], ["Ga", 0.6727, 0.3365, 0.0011], ["Ga", 0.8395, 0.6672, 0.0009], ["Ga", 0.8381, 0.1656, 0.9963], ["N", 0.171, 0.669, 0.0155], ["N", 0.3433, 0.0065, 0.0138], ["N", 0.1718, 0.1691, 0.0138], ["N", 0.3413, 0.5044, 0.0141], ["N", 0.5025, 0.8367, 0.0147], ["N", 0.5037, 0.3349, 0.0136], ["N", 0.6732, 0.667, 0.0147], ["N", 0.8356, 0.9975, 0.0125], ["N", 0.676, 0.1719, 0.0136], ["N", 0.8371, 0.5014, 0.0151], ["N", 0.0037, 0.8341, 0.0141], ["N", 0.0045, 0.3319, 0.0122], ["Ga", 0.1673, 0.6671, 0.0574], ["Ga", 0.3356, 0.0017, 0.0564], ["Ga", 0.1674, 0.1668, 0.0561], ["Ga", 0.3343, 0.5002, 0.0565], ["Ga", 0.5005, 0.8342, 0.0569], ["Ga", 0.5002, 0.3333, 0.0564], ["Ga", 0.6675, 0.6666, 0.0568], ["Ga", 0.8341, 0.0001, 0.0555], ["Ga", 0.6685, 0.1674, 0.056], ["Ga", 0.8334, 0.5003, 0.0571], ["Ga", 0.9999, 0.8337, 0.0565], ["Ga", 0.0001, 0.3317, 0.0557], ["N", 0.0, 0.5, 0.0702], ["N", 0.1667, 0.8333, 0.0702], ["N", 0.0, 0.0, 0.0702], ["N", 0.1667, 0.3333, 0.0702], ["N", 0.3333, 0.6667, 0.0702], ["N", 0.3333, 0.1667, 0.0702], ["N", 0.5, 0.5, 0.0702], ["N", 0.6667, 0.8333, 0.0702], ["N", 0.5, 0.0, 0.0702], ["N", 0.6667, 0.3333, 0.0702], ["N", 0.8333, 0.6667, 0.0702], ["N", 0.8333, 0.1667, 0.0702], ["Ga", 0.0, 0.5, 0.1127], ["Ga", 0.1667, 0.8333, 0.1127], ["Ga", 0.0, 0.0, 0.1127], ["Ga", 0.1667, 0.3333, 0.1127], ["Ga", 0.3333, 0.6667, 0.1127], ["Ga", 0.3333, 0.1667, 0.1127], ["Ga", 0.5, 0.5, 0.1127], ["Ga", 0.6667, 0.8333, 0.1127], ["Ga", 0.5, 0.0, 0.1127], ["Ga", 0.6667, 0.3333, 0.1127], ["Ga", 0.8333, 0.6667, 0.1127], ["Ga", 0.8333, 0.1667, 0.1127], ["N", 0.1667, 0.6667, 0.1266], ["N", 0.3333, 1.0, 0.1266], ["N", 0.1667, 0.1667, 0.1266], ["N", 0.3333, 0.5, 0.1266], ["N", 0.5, 0.8333, 0.1266], ["N", 0.5, 0.3333, 0.1266], ["N", 0.6667, 0.6667, 0.1266], ["N", 0.8333, 1.0, 0.1266], ["N", 0.6667, 0.1667, 0.1266], ["N", 0.8333, 0.5, 0.1266], ["N", 0.0, 0.8333, 0.1266], ["N", 1.0, 0.3333, 0.1266], ["Ga", 0.1667, 0.6667, 0.1691], ["Ga", 0.3333, 1.0, 0.1691], ["Ga", 0.1667, 0.1667, 0.1691], ["Ga", 0.3333, 0.5, 0.1691], ["Ga", 0.5, 0.8333, 0.1691], ["Ga", 0.5, 0.3333, 0.1691], ["Ga", 0.6667, 0.6667, 0.1691], ["Ga", 0.8333, 1.0, 0.1691], ["Ga", 0.6667, 0.1667, 0.1691], ["Ga", 0.8333, 0.5, 0.1691], ["Ga", 0.0, 0.8333, 0.1691], ["Ga", 1.0, 0.3333, 0.1691], ["N", 0.0, 0.5, 0.183], ["N", 0.1667, 0.8333, 0.183], ["N", 0.0, 0.0, 0.183], ["N", 0.1667, 0.3333, 0.183], ["N", 0.3333, 0.6667, 0.183], ["N", 0.3333, 0.1667, 0.183], ["N", 0.5, 0.5, 0.183], ["N", 0.6667, 0.8333, 0.183], ["N", 0.5, 0.0, 0.183], ["N", 0.6667, 0.3333, 0.183], ["N", 0.8333, 0.6667, 0.183], ["N", 0.8333, 0.1667, 0.183], ["Ga", 0.0, 0.5, 0.2254], ["Ga", 0.1667, 0.8333, 0.2254], ["Ga", 0.0, 0.0, 0.2254], ["Ga", 0.1667, 0.3333, 0.2254], ["Ga", 0.3333, 0.6667, 0.2254], ["Ga", 0.3333, 0.1667, 0.2254], ["Ga", 0.5, 0.5, 0.2254], ["Ga", 0.6667, 0.8333, 0.2254], ["Ga", 0.5, 0.0, 0.2254], ["Ga", 0.6667, 0.3333, 0.2254], ["Ga", 0.8333, 0.6667, 0.2254], ["Ga", 0.8333, 0.1667, 0.2254], ["N", 0.1667, 0.6667, 0.2393], ["N", 0.3333, 1.0, 0.2393], ["N", 0.1667, 0.1667, 0.2393], ["N", 0.3333, 0.5, 0.2393], ["N", 0.5, 0.8333, 0.2393], ["N", 0.5, 0.3333, 0.2393], ["N", 0.6667, 0.6667, 0.2393], ["N", 0.8333, 1.0, 0.2393], ["N", 0.6667, 0.1667, 0.2393], ["N", 0.8333, 0.5, 0.2393], ["N", 0.0, 0.8333, 0.2393], ["N", 1.0, 0.3333, 0.2393], ["H", 0.3333, 1.0, 0.2615], ["H", 0.1667, 0.1667, 0.2615], ["H", 0.3333, 0.5, 0.2615], ["H", 0.5, 0.8333, 0.2615], ["H", 0.6667, 0.6667, 0.2615], ["H", 0.6667, 0.1667, 0.2615], ["H", 0.8333, 0.5, 0.2615], ["H", 0.0, 0.8333, 0.2615], ["H", 1.0, 0.3333, 0.2615], ["B", 0.0623, 0.7522, 0.7064], ["O", 0.5131, 0.4093, 0.9075], ["O", 0.3176, 0.6593, 0.961], ["N", 0.6561, 0.6549, 0.7009], ["N", 0.4618, 0.5152, 0.8531], ["Al", 0.1169, 0.7644, 0.8411], ["B", 0.3755, 0.8425, 0.7767], ["O", 0.1417, 0.963, 0.9121], ["N", 0.0411, 0.3292, 0.8101], ["N", 0.5249, 0.9096, 0.7804], ["O", 0.2772, 0.0917, 0.8], ["Al", 0.8497, 0.1958, 0.7284], ["N", 0.0177, 0.1737, 0.8558], ["Al", 0.0903, 0.9865, 0.8019], ["O", 0.5523, 0.2212, 0.9165], ["O", 0.965, 0.9093, 0.7379], ["Al", 0.5432, 0.0638, 0.9092], ["N", 0.3118, 0.6601, 0.6492], ["O", 0.51, 0.2719, 0.6945], ["Al", 0.7262, 0.4733, 0.8342], ["O", 0.0771, 0.3607, 0.9259], ["N", 0.0029, 0.7244, 0.8739], ["N", 0.1314, 0.8323, 0.7308], ["Al", 0.5277, 0.2878, 0.8837], ["Al", 0.4516, 0.5153, 0.8922], ["N", 0.9423, 0.738, 0.6906], ["B", 0.5871, 0.655, 0.7264], ["O", 0.0035, 0.3718, 0.7169], ["O", 0.234, 0.3594, 0.9614], ["O", 0.9664, 0.0898, 0.9055], ["O", 0.4569, 0.8335, 0.7004], ["O", 0.6086, 0.763, 0.9632], ["B", 0.4574, 0.3886, 0.8426], ["Al", 0.5841, 0.6061, 0.8227], ["O", 0.4664, 0.5136, 0.649], ["Al", 0.0438, 0.0792, 0.7148], ["B", 0.1088, 0.3619, 0.7025], ["Al", 0.6622, 0.2066, 0.8381], ["B", 0.886, 0.3957, 0.8892], ["O", 0.8149, 0.8335, 0.9218], ["B", 0.9467, 0.066, 0.8748], ["Al", 0.8489, 0.5605, 0.6708], ["Al", 0.6614, 0.3061, 0.7173], ["O", 0.5537, 0.0889, 0.8701], ["O", 0.4031, 0.2649, 0.8574], ["N", 0.1289, 0.667, 0.6991], ["O", 0.6429, 0.3366, 0.6502], ["O", 0.9778, 0.5398, 0.6481], ["Al", 0.9927, 0.9644, 0.9262], ["Al", 0.9182, 0.2113, 0.9226], ["N", 0.2867, 0.8513, 0.8566], ["B", 0.5808, 0.0302, 0.7998], ["O", 0.0068, 0.5432, 0.9637], ["B", 0.5178, 0.2706, 0.6638], ["Al", 0.2643, 0.0002, 0.9414], ["Al", 0.1524, 0.668, 0.66], ["N", 0.2367, 0.1738, 0.7274], ["O", 0.1394, 0.0337, 0.6841], ["N", 0.8924, 0.1481, 0.648], ["Al", 0.9836, 0.4494, 0.8263], ["B", 0.0305, 0.2379, 0.6587], ["O", 0.3218, 0.4917, 0.9189], ["N", 0.6898, 0.1589, 0.7103], ["O", 0.6538, 0.3436, 0.7561], ["O", 0.0512, 0.8362, 0.7778], ["Al", 0.6992, 0.6898, 0.9438], ["N", 0.837, 0.9203, 0.8664], ["B", 0.4474, 0.4985, 0.7638], ["Al", 0.4794, 0.8093, 0.6629], ["O", 0.0536, 0.2276, 0.69], ["Al", 0.8479, 0.5062, 0.9453], ["Al", 0.6319, 0.6478, 0.6627], ["Al", 0.1142, 0.7021, 0.7762], ["Al", 0.3131, 0.1184, 0.6977], ["Al", 0.0455, 0.8822, 0.6648], ["O", 0.0766, 0.6331, 0.8133], ["O", 0.3635, 0.959, 0.9155], ["O", 0.9626, 0.4365, 0.8634], ["Al", 0.6896, 0.857, 0.8977], ["O", 0.3719, 0.9999, 0.7064], ["O", 0.8235, 0.6497, 0.9591], ["N", 0.5535, 0.4187, 0.8168], ["N", 0.2831, 0.7338, 0.7582], ["O", 0.3696, 0.1716, 0.9586], ["N", 0.1535, 0.3403, 0.6451], ["Al", 0.5181, 0.2963, 0.7871], ["O", 0.3044, 0.8939, 0.7949], ["O", 0.4895, 0.5946, 0.7859], ["O", 0.207, 0.8452, 0.9633], ["O", 0.6751, 0.3461, 0.8614], ["N", 0.1327, 0.6864, 0.9115], ["O", 0.0549, 0.0078, 0.961], ["N", 0.6457, 0.8171, 0.6501], ["Al", 0.9711, 0.195, 0.7797], ["Al", 0.5339, 0.0211, 0.6942], ["Al", 0.2073, 0.853, 0.8926], ["O", 0.865, 0.9634, 0.6966], ["O", 0.1522, 0.8242, 0.6467], ["O", 0.6659, 0.7922, 0.8122], ["Al", 0.1713, 0.6777, 0.948], ["O", 0.566, 0.6778, 0.9121], ["O", 0.6835, 0.3732, 0.9608], ["Al", 0.9886, 0.5209, 0.7207], ["O", 0.5546, 0.0084, 0.9604], ["B", 0.3616, 0.036, 0.8007], ["N", 0.8764, 0.5007, 0.9067], ["O", 0.5765, 0.8498, 0.8663], ["Al", 0.8157, 0.3826, 0.7745], ["O", 0.4609, 0.5477, 0.7359], ["O", 0.9642, 0.5416, 0.7581], ["O", 0.5121, 0.9824, 0.6534], ["O", 0.7606, 0.6463, 0.8386], ["O", 0.9709, 0.1481, 0.7414], ["O", 0.2367, 0.4668, 0.6978], ["B", 0.2025, 0.3958, 0.9355], ["O", 0.9945, 0.0643, 0.7944], ["O", 0.386, 0.1868, 0.6522], ["N", 0.4016, 0.3514, 0.767], ["Al", 0.4433, 0.6202, 0.9454], ["B", 0.6784, 0.0365, 0.9479], ["Al", 0.4665, 0.9167, 0.8566], ["N", 0.6761, 0.0554, 0.8231], ["Al", 0.2929, 0.8089, 0.7215], ["O", 0.8178, 0.4586, 0.7034], ["Al", 0.8219, 0.9692, 0.6606], ["O", 0.9387, 0.9192, 0.6427], ["O", 0.7597, 0.6137, 0.6459], ["N", 0.8177, 0.128, 0.956], ["O", 0.6518, 0.9838, 0.9177], ["N", 0.5143, 0.1252, 0.8019], ["Al", 0.5206, 0.3295, 0.9419], ["Al", 0.8234, 0.8027, 0.7135], ["B", 0.3135, 0.2623, 0.7472], ["Al", 0.2987, 0.4891, 0.6618], ["B", 0.0012, 0.6337, 0.8976], ["Al", 0.5882, 0.783, 0.7778], ["O", 0.5269, 0.5091, 0.9584], ["O", 0.0443, 0.8772, 0.8315], ["O", 0.8279, 0.2575, 0.898], ["O", 0.6692, 0.7702, 0.745], ["Al", 0.7146, 0.9242, 0.8386], ["N", 0.8011, 0.3857, 0.8131], ["B", 0.0359, 0.2496, 0.8331], ["Al", 0.9014, 0.7929, 0.8564], ["B", 0.0516, 0.8657, 0.7488], ["O", 0.8432, 0.2436, 0.7653]]}, "structure_after_r2scan": {"lattice_angstrom": [[9.567, 5.524, 0.0], [-9.567, 5.524, 0.0], [0.0, 0.0, 46.081]], "sites_fractional": [["Ga", 0.9905, 0.499, 0.6084], ["Ga", 0.1643, 0.834, 0.6064], ["Ga", 0.991, 0.9928, 0.6061], ["Ga", 0.1592, 0.3322, 0.6063], ["Ga", 0.327, 0.6636, 0.6078], ["Ga", 0.3353, 0.1688, 0.6114], ["Ga", 0.4908, 0.4986, 0.6081], ["Ga", 0.6596, 0.8306, 0.6085], ["Ga", 0.5017, 0.0013, 0.6124], ["Ga", 0.6614, 0.3324, 0.6096], ["Ga", 0.8234, 0.6625, 0.6077], ["Ga", 0.84, 0.1668, 0.6107], ["N", 0.1605, 0.6644, 0.5944], ["N", 0.3359, 0.003, 0.5966], ["N", 0.1648, 0.161, 0.5959], ["N", 0.3289, 0.4994, 0.5933], ["N", 0.4941, 0.8343, 0.5952], ["N", 0.4957, 0.3339, 0.5954], ["N", 0.6587, 0.6641, 0.5943], ["N", 0.8261, 0.9955, 0.5935], ["N", 0.6675, 0.1664, 0.5975], ["N", 0.8246, 0.4965, 0.5946], ["N", 0.9943, 0.8258, 0.5935], ["N", 0.9929, 0.336, 0.5936], ["Ga", 0.1658, 0.6657, 0.5523], ["Ga", 0.3352, 0.0015, 0.5534], ["Ga", 0.1674, 0.1657, 0.5529], ["Ga", 0.3333, 0.5004, 0.5518], ["Ga", 0.4995, 0.8342, 0.5529], ["Ga", 0.4995, 0.3335, 0.5529], ["Ga", 0.6656, 0.6667, 0.5523], ["Ga", 0.8318, 0.9997, 0.5521], ["Ga", 0.6672, 0.1662, 0.554], ["Ga", 0.8322, 0.4992, 0.5525], ["Ga", 0.999, 0.8319, 0.5517], ["Ga", 0.9982, 0.3335, 0.5521], ["N", 0.0, 0.5, 0.5386], ["N", 0.1667, 0.8333, 0.5386], ["N", 0.0, 0.0, 0.5386], ["N", 0.1667, 0.3333, 0.5386], ["N", 0.3333, 0.6667, 0.5386], ["N", 0.3333, 0.1667, 0.5386], ["N", 0.5, 0.5, 0.5386], ["N", 0.6667, 0.8333, 0.5386], ["N", 0.5, 0.0, 0.5386], ["N", 0.6667, 0.3333, 0.5386], ["N", 0.8333, 0.6667, 0.5386], ["N", 0.8333, 0.1667, 0.5386], ["Ga", 0.0, 0.5, 0.4961], ["Ga", 0.1667, 0.8333, 0.4961], ["Ga", 0.0, 0.0, 0.4961], ["Ga", 0.1667, 0.3333, 0.4961], ["Ga", 0.3333, 0.6667, 0.4961], ["Ga", 0.3333, 0.1667, 0.4961], ["Ga", 0.5, 0.5, 0.4961], ["Ga", 0.6667, 0.8333, 0.4961], ["Ga", 0.5, 0.0, 0.4961], ["Ga", 0.6667, 0.3333, 0.4961], ["Ga", 0.8333, 0.6667, 0.4961], ["Ga", 0.8333, 0.1667, 0.4961], ["N", 0.1667, 0.6667, 0.4823], ["N", 0.3333, 1.0, 0.4823], ["N", 0.1667, 0.1667, 0.4823], ["N", 0.3333, 0.5, 0.4823], ["N", 0.5, 0.8333, 0.4823], ["N", 0.5, 0.3333, 0.4823], ["N", 0.6667, 0.6667, 0.4823], ["N", 0.8333, 1.0, 0.4823], ["N", 0.6667, 0.1667, 0.4823], ["N", 0.8333, 0.5, 0.4823], ["N", 0.0, 0.8333, 0.4823], ["N", 1.0, 0.3333, 0.4823], ["Ga", 0.1667, 0.6667, 0.4398], ["Ga", 0.3333, 1.0, 0.4398], ["Ga", 0.1667, 0.1667, 0.4398], ["Ga", 0.3333, 0.5, 0.4398], ["Ga", 0.5, 0.8333, 0.4398], ["Ga", 0.5, 0.3333, 0.4398], ["Ga", 0.6667, 0.6667, 0.4398], ["Ga", 0.8333, 1.0, 0.4398], ["Ga", 0.6667, 0.1667, 0.4398], ["Ga", 0.8333, 0.5, 0.4398], ["Ga", 0.0, 0.8333, 0.4398], ["Ga", 1.0, 0.3333, 0.4398], ["N", 0.0, 0.5, 0.4259], ["N", 0.1667, 0.8333, 0.4259], ["N", 0.0, 0.0, 0.4259], ["N", 0.1667, 0.3333, 0.4259], ["N", 0.3333, 0.6667, 0.4259], ["N", 0.3333, 0.1667, 0.4259], ["N", 0.5, 0.5, 0.4259], ["N", 0.6667, 0.8333, 0.4259], ["N", 0.5, 0.0, 0.4259], ["N", 0.6667, 0.3333, 0.4259], ["N", 0.8333, 0.6667, 0.4259], ["N", 0.8333, 0.1667, 0.4259], ["Ga", 0.0, 0.5, 0.3834], ["Ga", 0.1667, 0.8333, 0.3834], ["Ga", 0.0, 0.0, 0.3834], ["Ga", 0.1667, 0.3333, 0.3834], ["Ga", 0.3333, 0.6667, 0.3834], ["Ga", 0.3333, 0.1667, 0.3834], ["Ga", 0.5, 0.5, 0.3834], ["Ga", 0.6667, 0.8333, 0.3834], ["Ga", 0.5, 0.0, 0.3834], ["Ga", 0.6667, 0.3333, 0.3834], ["Ga", 0.8333, 0.6667, 0.3834], ["Ga", 0.8333, 0.1667, 0.3834], ["N", 0.1667, 0.6667, 0.3695], ["N", 0.3333, 1.0, 0.3695], ["N", 0.1667, 0.1667, 0.3695], ["N", 0.3333, 0.5, 0.3695], ["N", 0.5, 0.8333, 0.3695], ["N", 0.5, 0.3333, 0.3695], ["N", 0.6667, 0.6667, 0.3695], ["N", 0.8333, 1.0, 0.3695], ["N", 0.6667, 0.1667, 0.3695], ["N", 0.8333, 0.5, 0.3695], ["N", 0.0, 0.8333, 0.3695], ["N", 1.0, 0.3333, 0.3695], ["H", 0.3333, 1.0, 0.3474], ["H", 0.1667, 0.1667, 0.3474], ["H", 0.3333, 0.5, 0.3474], ["H", 0.5, 0.8333, 0.3474], ["H", 0.6667, 0.6667, 0.3474], ["H", 0.6667, 0.1667, 0.3474], ["H", 0.8333, 0.5, 0.3474], ["H", 0.0, 0.8333, 0.3474], ["H", 1.0, 0.3333, 0.3474], ["Ga", 0.0038, 0.5029, 0.0028], ["Ga", 0.1716, 0.8365, 0.0036], ["Ga", 0.008, 0.0017, 0.9984], ["Ga", 0.1735, 0.3366, 0.9993], ["Ga", 0.3365, 0.6705, 0.0021], ["Ga", 0.3373, 0.1706, 0.0], ["Ga", 0.5069, 0.5024, 0.0005], ["Ga", 0.6632, 0.8282, 0.0009], ["Ga", 0.5091, 0.0063, 0.9994], ["Ga", 0.6728, 0.3376, 0.0013], ["Ga", 0.8381, 0.6664, 0.0003], ["Ga", 0.8387, 0.1675, 0.9958], ["N", 0.1712, 0.6685, 0.0159], ["N", 0.3426, 0.0064, 0.0141], ["N", 0.1708, 0.1694, 0.0138], ["N", 0.3403, 0.5042, 0.0141], ["N", 0.5025, 0.8383, 0.0145], ["N", 0.5035, 0.3352, 0.0141], ["N", 0.6727, 0.6666, 0.0148], ["N", 0.8363, 0.998, 0.0118], ["N", 0.6754, 0.1715, 0.0134], ["N", 0.8372, 0.5025, 0.0155], ["N", 0.0019, 0.8337, 0.0143], ["N", 0.0036, 0.3328, 0.0125], ["Ga", 0.1673, 0.6668, 0.0575], ["Ga", 0.3359, 0.0019, 0.0564], ["Ga", 0.1671, 0.1669, 0.056], ["Ga", 0.3342, 0.5002, 0.0563], ["Ga", 0.5004, 0.8345, 0.0566], ["Ga", 0.5002, 0.3335, 0.0563], ["Ga", 0.6676, 0.6665, 0.0566], ["Ga", 0.8342, 0.0002, 0.055], ["Ga", 0.6684, 0.1673, 0.0557], ["Ga", 0.8334, 0.5006, 0.0571], ["Ga", 0.9991, 0.8334, 0.0564], ["Ga", 0.9999, 0.3319, 0.0556], ["N", 0.0, 0.5, 0.0702], ["N", 0.1667, 0.8333, 0.0702], ["N", 0.0, 0.0, 0.0702], ["N", 0.1667, 0.3333, 0.0702], ["N", 0.3333, 0.6667, 0.0702], ["N", 0.3333, 0.1667, 0.0702], ["N", 0.5, 0.5, 0.0702], ["N", 0.6667, 0.8333, 0.0702], ["N", 0.5, 0.0, 0.0702], ["N", 0.6667, 0.3333, 0.0702], ["N", 0.8333, 0.6667, 0.0702], ["N", 0.8333, 0.1667, 0.0702], ["Ga", 0.0, 0.5, 0.1127], ["Ga", 0.1667, 0.8333, 0.1127], ["Ga", 0.0, 0.0, 0.1127], ["Ga", 0.1667, 0.3333, 0.1127], ["Ga", 0.3333, 0.6667, 0.1127], ["Ga", 0.3333, 0.1667, 0.1127], ["Ga", 0.5, 0.5, 0.1127], ["Ga", 0.6667, 0.8333, 0.1127], ["Ga", 0.5, 0.0, 0.1127], ["Ga", 0.6667, 0.3333, 0.1127], ["Ga", 0.8333, 0.6667, 0.1127], ["Ga", 0.8333, 0.1667, 0.1127], ["N", 0.1667, 0.6667, 0.1266], ["N", 0.3333, 1.0, 0.1266], ["N", 0.1667, 0.1667, 0.1266], ["N", 0.3333, 0.5, 0.1266], ["N", 0.5, 0.8333, 0.1266], ["N", 0.5, 0.3333, 0.1266], ["N", 0.6667, 0.6667, 0.1266], ["N", 0.8333, 1.0, 0.1266], ["N", 0.6667, 0.1667, 0.1266], ["N", 0.8333, 0.5, 0.1266], ["N", 0.0, 0.8333, 0.1266], ["N", 1.0, 0.3333, 0.1266], ["Ga", 0.1667, 0.6667, 0.1691], ["Ga", 0.3333, 1.0, 0.1691], ["Ga", 0.1667, 0.1667, 0.1691], ["Ga", 0.3333, 0.5, 0.1691], ["Ga", 0.5, 0.8333, 0.1691], ["Ga", 0.5, 0.3333, 0.1691], ["Ga", 0.6667, 0.6667, 0.1691], ["Ga", 0.8333, 1.0, 0.1691], ["Ga", 0.6667, 0.1667, 0.1691], ["Ga", 0.8333, 0.5, 0.1691], ["Ga", 0.0, 0.8333, 0.1691], ["Ga", 1.0, 0.3333, 0.1691], ["N", 0.0, 0.5, 0.183], ["N", 0.1667, 0.8333, 0.183], ["N", 0.0, 0.0, 0.183], ["N", 0.1667, 0.3333, 0.183], ["N", 0.3333, 0.6667, 0.183], ["N", 0.3333, 0.1667, 0.183], ["N", 0.5, 0.5, 0.183], ["N", 0.6667, 0.8333, 0.183], ["N", 0.5, 0.0, 0.183], ["N", 0.6667, 0.3333, 0.183], ["N", 0.8333, 0.6667, 0.183], ["N", 0.8333, 0.1667, 0.183], ["Ga", 0.0, 0.5, 0.2254], ["Ga", 0.1667, 0.8333, 0.2254], ["Ga", 0.0, 0.0, 0.2254], ["Ga", 0.1667, 0.3333, 0.2254], ["Ga", 0.3333, 0.6667, 0.2254], ["Ga", 0.3333, 0.1667, 0.2254], ["Ga", 0.5, 0.5, 0.2254], ["Ga", 0.6667, 0.8333, 0.2254], ["Ga", 0.5, 0.0, 0.2254], ["Ga", 0.6667, 0.3333, 0.2254], ["Ga", 0.8333, 0.6667, 0.2254], ["Ga", 0.8333, 0.1667, 0.2254], ["N", 0.1667, 0.6667, 0.2393], ["N", 0.3333, 1.0, 0.2393], ["N", 0.1667, 0.1667, 0.2393], ["N", 0.3333, 0.5, 0.2393], ["N", 0.5, 0.8333, 0.2393], ["N", 0.5, 0.3333, 0.2393], ["N", 0.6667, 0.6667, 0.2393], ["N", 0.8333, 1.0, 0.2393], ["N", 0.6667, 0.1667, 0.2393], ["N", 0.8333, 0.5, 0.2393], ["N", 0.0, 0.8333, 0.2393], ["N", 1.0, 0.3333, 0.2393], ["H", 0.3333, 1.0, 0.2615], ["H", 0.1667, 0.1667, 0.2615], ["H", 0.3333, 0.5, 0.2615], ["H", 0.5, 0.8333, 0.2615], ["H", 0.6667, 0.6667, 0.2615], ["H", 0.6667, 0.1667, 0.2615], ["H", 0.8333, 0.5, 0.2615], ["H", 0.0, 0.8333, 0.2615], ["H", 1.0, 0.3333, 0.2615], ["B", 0.0673, 0.7538, 0.7081], ["O", 0.5099, 0.401, 0.9082], ["O", 0.3149, 0.6588, 0.9612], ["N", 0.6595, 0.6577, 0.7016], ["N", 0.4528, 0.5018, 0.8534], ["Al", 0.1234, 0.7705, 0.8407], ["B", 0.3781, 0.8374, 0.7768], ["O", 0.1276, 0.9599, 0.9113], ["N", 0.0467, 0.3277, 0.8104], ["N", 0.5232, 0.9062, 0.7846], ["O", 0.2508, 0.0742, 0.7961], ["Al", 0.8525, 0.1954, 0.7293], ["N", 0.016, 0.1672, 0.8557], ["Al", 0.0681, 0.9738, 0.8015], ["O", 0.555, 0.2184, 0.9199], ["O", 0.9694, 0.9121, 0.7382], ["Al", 0.5208, 0.0473, 0.9169], ["N", 0.3145, 0.6623, 0.6495], ["O", 0.5121, 0.267, 0.6945], ["Al", 0.7243, 0.4613, 0.8344], ["O", 0.0683, 0.3603, 0.924], ["N", 0.0037, 0.7212, 0.8742], ["N", 0.13, 0.8237, 0.734], ["Al", 0.5253, 0.2714, 0.885], ["Al", 0.4453, 0.5032, 0.8919], ["N", 0.9482, 0.7417, 0.692], ["B", 0.589, 0.654, 0.7274], ["O", 0.0069, 0.371, 0.717], ["O", 0.2166, 0.3536, 0.961], ["O", 0.959, 0.0874, 0.9053], ["O", 0.4634, 0.8347, 0.7004], ["O", 0.6012, 0.7561, 0.9639], ["B", 0.4542, 0.3766, 0.8437], ["Al", 0.5798, 0.5949, 0.8237], ["O", 0.4693, 0.5162, 0.6493], ["Al", 0.0485, 0.0807, 0.7157], ["B", 0.1122, 0.3615, 0.7028], ["Al", 0.705, 0.1976, 0.8578], ["B", 0.8986, 0.4036, 0.8868], ["O", 0.807, 0.8342, 0.9237], ["B", 0.9416, 0.0581, 0.8739], ["Al", 0.855, 0.5651, 0.672], ["Al", 0.6666, 0.3075, 0.718], ["O", 0.5483, 0.0831, 0.8783], ["O", 0.402, 0.2543, 0.8594], ["N", 0.134, 0.6699, 0.6996], ["O", 0.6442, 0.336, 0.6501], ["O", 0.9816, 0.5431, 0.6485], ["Al", 0.9835, 0.9631, 0.9257], ["Al", 0.9126, 0.2088, 0.9198], ["N", 0.2907, 0.8654, 0.8577], ["B", 0.5656, 0.0329, 0.8026], ["O", 0.0051, 0.5451, 0.9642], ["B", 0.5191, 0.269, 0.6638], ["Al", 0.2354, 0.9972, 0.9431], ["Al", 0.1557, 0.6708, 0.6606], ["N", 0.2398, 0.174, 0.7282], ["O", 0.1437, 0.0348, 0.6847], ["N", 0.896, 0.1487, 0.6482], ["Al", 0.997, 0.4591, 0.8247], ["B", 0.0335, 0.2394, 0.6591], ["O", 0.3156, 0.4855, 0.9191], ["N", 0.6924, 0.1583, 0.7111], ["O", 0.6626, 0.3481, 0.7562], ["O", 0.0284, 0.8192, 0.7787], ["Al", 0.6915, 0.6841, 0.9435], ["N", 0.8305, 0.9127, 0.8672], ["B", 0.4522, 0.4943, 0.7644], ["Al", 0.4829, 0.8113, 0.6631], ["O", 0.0575, 0.2275, 0.6901], ["Al", 0.8473, 0.5046, 0.9447], ["Al", 0.6352, 0.6492, 0.6635], ["Al", 0.1257, 0.7099, 0.7756], ["Al", 0.3153, 0.1168, 0.6991], ["Al", 0.048, 0.8834, 0.6658], ["O", 0.0955, 0.6415, 0.8134], ["O", 0.343, 0.9579, 0.9196], ["O", 0.9799, 0.4459, 0.8629], ["Al", 0.6828, 0.8504, 0.8976], ["O", 0.3708, 0.9945, 0.7071], ["O", 0.8187, 0.6472, 0.9589], ["N", 0.5516, 0.4088, 0.8183], ["N", 0.2955, 0.727, 0.7577], ["O", 0.3613, 0.1713, 0.9596], ["N", 0.155, 0.3449, 0.6455], ["Al", 0.5263, 0.2928, 0.7877], ["O", 0.2901, 0.8826, 0.7915], ["O", 0.4921, 0.5894, 0.7866], ["O", 0.1952, 0.8415, 0.9646], ["O", 0.6797, 0.342, 0.8638], ["N", 0.136, 0.6889, 0.9117], ["O", 0.061, 0.0029, 0.9604], ["N", 0.649, 0.8186, 0.6504], ["Al", 0.9673, 0.1912, 0.7806], ["Al", 0.5359, 0.0218, 0.6951], ["Al", 0.2028, 0.8564, 0.8926], ["O", 0.8672, 0.9654, 0.6973], ["O", 0.1535, 0.8256, 0.647], ["O", 0.661, 0.7844, 0.814], ["Al", 0.1699, 0.6809, 0.948], ["O", 0.5617, 0.6685, 0.9128], ["O", 0.6837, 0.3759, 0.9618], ["Al", 0.9953, 0.5215, 0.7213], ["O", 0.5569, 0.0154, 0.9596], ["B", 0.3431, 0.0274, 0.7958], ["N", 0.8846, 0.4944, 0.9069], ["O", 0.5688, 0.8452, 0.8682], ["Al", 0.8242, 0.3887, 0.775], ["O", 0.465, 0.5437, 0.7365], ["O", 0.9742, 0.5424, 0.7583], ["O", 0.5133, 0.9829, 0.6534], ["O", 0.752, 0.6338, 0.841], ["O", 0.976, 0.15, 0.7421], ["O", 0.2406, 0.4666, 0.6983], ["B", 0.1922, 0.3927, 0.9346], ["O", 0.9646, 0.0465, 0.7957], ["O", 0.3877, 0.1882, 0.6519], ["N", 0.4086, 0.348, 0.7678], ["Al", 0.4373, 0.6148, 0.945], ["B", 0.683, 0.0377, 0.9474], ["Al", 0.4716, 0.9292, 0.8566], ["N", 0.6496, 0.0507, 0.8294], ["Al", 0.2984, 0.8042, 0.7222], ["O", 0.8236, 0.4601, 0.7037], ["Al", 0.825, 0.9703, 0.6614], ["O", 0.9415, 0.9199, 0.6434], ["O", 0.7643, 0.6164, 0.6469], ["N", 0.8209, 0.1342, 0.9553], ["O", 0.6501, 0.9791, 0.919], ["N", 0.4928, 0.114, 0.7973], ["Al", 0.5166, 0.3261, 0.9425], ["Al", 0.824, 0.8061, 0.715], ["B", 0.3194, 0.2601, 0.7482], ["Al", 0.3018, 0.4913, 0.6624], ["B", 0.0064, 0.6332, 0.8975], ["Al", 0.5854, 0.7792, 0.7794], ["O", 0.5196, 0.5032, 0.9592], ["O", 0.0385, 0.8736, 0.8322], ["O", 0.8264, 0.2498, 0.8908], ["O", 0.6697, 0.7692, 0.7462], ["Al", 0.7029, 0.9153, 0.8395], ["N", 0.8204, 0.4052, 0.8128], ["B", 0.0392, 0.2474, 0.8333], ["Al", 0.8958, 0.7825, 0.8562], ["B", 0.0456, 0.8589, 0.7503], ["O", 0.8447, 0.2435, 0.766]]}, "definitions": "The barrier for holes is the channel's valence edge less the insulator's, and that for electrons is the insulator's conduction edge less the channel's. By our own rule, the glass's valence edge passes over one filled level for every 20 anions, which in oxides usually puts it 0.2 to 0.7 eV under the highest, and with nitrogen can put it further. Its conduction edge passes over up to as many empty levels that are spread over fewer than ten atoms.", "run_times": ["r²SCAN and HSE06 on the channel's crystal (4 atoms): 11 s on 16 vCPUs (Intel Xeon).", "melt, quench and vibrations of the glass with PET-MAD, 6 runs (129 atoms): 2,514 to 3,375 s each on 4 vCPUs (AMD EPYC).", "r²SCAN relaxation of the glass in the DFT code, 6 runs (129 atoms): 149 to 229 s each on 16 vCPUs (AMD EPYC, Intel Xeon).", "levels of the glass in the DFT code, once with HSE06 and twice with dielectric-dependent PBE0, 6 runs (129 atoms): 177 to 288 s each on 16 vCPUs (AMD EPYC, Intel Xeon).", "melt and quench of the insulator on the channel with PET-MAD, 10 runs (314 atoms): 921 to 5,056 s each on 16 vCPUs (AMD EPYC, Intel Xeon).", "r²SCAN relaxation of the stack in the DFT code, 10 runs (404 atoms): 384 to 1,443 s each on 16 vCPUs (AMD EPYC, Intel Xeon)."]}